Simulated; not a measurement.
{"property": "core-level binding energies and their shifts (XPS)", "surface": "Ge(100)-(2×1), with one H on each dimer atom", "species": "What this step leaves on the surface.", "step": "Ligand exchange on a hydrogen-ended face, on Ge(100)-(2×1), with one H on each dimer atom: ZrCp(NMe₂)₃ binds at Ge–H and loses NMe₂ as HNMe₂", "equation": "Ge–H* + ZrCp(NMe₂)₃ → Ge–Zr(C₅H₅)(NMe₂)₂* + HNMe₂", "notation": "A star marks what is bound to the surface. Cp is cyclopentadienyl and NMe₂ is dimethylamido.", "molecules": ["ZrCp(NMe₂)₃, (cyclopentadienyl)tris(dimethylamido)zirconium", "HNMe₂, dimethylamine"], "structure_from": "r²SCAN+rVV10 in our DFT code relaxed it, after a search with a learned potential. In that functional the step's energy is -0.64 eV, where a negative one is downhill. That doesn't show that the step occurs, and the product may have lower forms.", "series": ["Core levels after a step on several surfaces: ZrCp(NMe₂)₃ binds at X–H and loses NMe₂ as HNMe₂, changing the surface", "Core levels after a step on Ge(100)-(2×1), with one H on each dimer atom: a precursor of Zr binds at Ge–H and loses NMe₂ as HNMe₂, changing the rest of the precursor"], "slab": "The slab was cut from the bulk crystal, with 7 atomic layers and an H-capped back. The lowest 2 layers and their H are held. Here its cell has 56 Ge, 40 H, Zr, 9 C and 2 N in all, on 1.28 nm², which makes 0.78 of the added species per nm².", "definition": "A binding energy is the energy that takes one electron out of that atom's core shell, with the other electrons relaxed and the nuclei held, as in the main line of an X-ray photoelectron spectrum (XPS). It counts from the clean face's vacuum level, with the substrate's own lines held where they are on the clean face, as spectra are aligned in practice. A measured spectrum counts from the sample's Fermi level, and so lies several eV lower, so it's the distances between the lines here, the substrate's included, that compare with one. A shift is this line less the other, so that a positive one is a higher binding energy. Its initial-state part is the change in the depth of the shell's Kohn–Sham level without a hole, and its final-state part is the rest, which is negative where the hole is better screened. Satellites, multiplets and vibrations are left out.", "method": "Plane-wave PAW DFT in VASP 6.6.1, in r²SCAN, HSE06 and PBEsol, all on that one structure, with a cutoff of 450 eV, real-space projectors, Gaussian smearing of 0.05 eV, a shifted 2×2 mesh, and the Coulomb kernel cut off across the vacuum. The PAW files are Ge_d, H, Zr_sv, C and N_GW. Each energy is the difference of two self-consistent total energies, with and without the hole (ΔSCF). The hole is spherical and has no spin, and the rest of the core is frozen. The runs have no spin. The electron leaves the slab. Our own classical correction turns the thin slab, with a hole in every cell, into a thick solid with one hole. It treats the hole as a charge in a layered dielectric (after Komsa and Pasquarello, Phys. Rev. Lett. 110, 095505, 2013), whose permittivity is the slab's own answer to a field in r²SCAN. With a hole the bands' fillings are held, with few or no empty bands, so VASP's warnings of too few bands and of their order are expected. The energy is minimised until a step gains under 3 meV, or for at most 16 steps (twice, if those still gain over 30), in PBEsol from the ground state's orbitals, and then in each other functional from the last one's. That aims at the state which grows out of the ground state, though where the hole pulls an empty level down, electrons can drift into it. Ge's 3d shell is in the valence, so a hole in its 3p shell stands in for one in 3d. HSE06 took one point of that mesh, plus r²SCAN's change from there to the whole mesh. Charges are Bader's, from critic2, and count the hole's own. They're only a rough guide to a shift, since a hole makes its atom's basin swell, and the border between two atoms of one element moves easily. So a species' gain of Bader electrons overstates what the hole draws from the slab, most of all where its atom is bonded to the surface. A bond here is a distance within about 0.4 Å of the sum of two covalent radii.", "scale": "The calculation gives only differences, so each functional is made to match one measured line of each element, which no shift depends on: Zr 3d5/2 at 178.8 eV from the Fermi level in zirconium (as given by the X-Ray Data Booklet), with HSE06 made to match r²SCAN on ZrCl4 gas instead; N 1s at 405.52 eV in NH3 gas (as given by Jana and Herbert, 2023); C 1s at 290.84 eV in CH4 gas (as given by Wang and Chong, 2025); Ge 3d5/2 at 36.85 eV in GeH4 gas (our estimate from the unresolved doublet's 36.9 eV in Perry and Jolly, 1973, on a later calibration). ", "known_errors": "Our lab check was on bare and ended faces of Si, Ge, diamond and SiC, small organic molecules on Si and Ge, and bare III–V faces. r²SCAN missed 31 measured shifts between two lines of one element in one sample by 0.12 eV on average, or 25% of their mean size (HSE06 by 0.12 eV and PBEsol by 0.14 eV), and by 0.6 at most, and had the right sign in 24 of the 25 of 0.2 eV or more. It missed 6 distances between lines of unlike elements by 0.17 eV on average, or 0.06% (HSE06 by 0.16 eV and PBEsol by 0.24 eV), and by 0.3 at most. In a change of those from one species or surface to another it missed by 0.23 eV, or 25% of the changes' mean size. That met our own marks. It had no case like this one, with such a species on this sort of substrate, so these values' errors may be larger. A transition metal's own line in a compound is less sure: r²SCAN missed 6 measured shifts of Ti, Cr, Fe and Co between gases by 0.45 eV on average, or 18% (HSE06 by 0.30 eV). The scale of Zr is set in a metallic crystal, and carries over to other materials less well. On such scales r²SCAN's binding energies of gases were off from measurements by -0.1 to +0.1 eV for Sn, -1.2 to -0.3 eV for Ti, -1.1 to -0.3 eV for Cr, +0.3 to +0.4 eV for Fe and +0.2 to +0.9 eV for Co (at most 0.3%), and no other element was tested. A distance between such a line and another element's has that error too, and shifts between like compounds should be surer. On the molecules by which we chose the PAW files, r²SCAN's shifts differed on average from those of all-electron PySCF, whose whole core relaxes, by 0.05 eV for Zr (2%; 4 molecules; 0.05 eV in the final-state part alone), 0.04 eV for N (1%; 8 molecules; 0.02 eV in the final-state part alone), 0.05 eV for C (1%; 10 molecules; 0.03 eV in the final-state part alone) and 0.04 eV for Ge (1%; 5 molecules; 0.10 eV in the final-state part alone). In tests on a few insulators and semiconductors, a line moved by 0.03 eV on average and 0.16 at most with the holes twice as far apart, at the same coverage (21 holes, in PBEsol); by 0.03 eV on average and 0.10 at most with a thicker slab (9 holes, in PBEsol); by 0.01 eV on average and 0.08 at most with a finer k-mesh (15 holes, in PBEsol); by 0.03 eV on average and 0.13 at most with a cutoff of 600 eV and exact projectors (9 holes, in r²SCAN). No shift of a surface species from a free molecule was checked against measurements, and such a one also has the error of the face's vacuum level. The lines are for this coverage, and include the field of the species in the other cells. In three PBEsol tests outside metals, a quarter of the coverage moved a line by 0.14 to 0.37 eV, or 14 to 27% of the species' change to the vacuum level. A line also depends on its structure: bonds 0.02 Å shorter moved one molecule's Hf 4f by 0.22 eV.", "substrate": {"about": "Its own lines are of a hole on one atom near the clean slab's middle, which is only 4 Å under its outermost atoms, moved by their initial-state shifts to the mean of that element's atoms there.", "binding_energy_eV": {"Ge 3d5/2": {"r²SCAN": 33.66, "HSE06": 33.71, "PBEsol": 33.7}}, "standard_deviation_of_those_atoms'_levels_in_r²SCAN_eV": {"Ge": 0.12}, "electronic_permittivity_in_the_slab's_middle_in_r²SCAN": 14.4, "change_of_the_vacuum_level_from_the_clean_face's_in_r²SCAN_eV": -0.86}, "lines": [{"line": "Zr 3d5/2", "atom": "Zr1", "which_is": "Zr in C9H17N2Zr, bonded to 2 N and 5 C, and to Ge of the surface", "atoms_like_it_with_itself": 1, "bond_lengths_ang": {"N": [2.01, 2.04], "C": [2.49, 2.51, 2.52, 2.56, 2.57], "surface Ge": [2.86]}, "height_over_the_clean_face's_outermost_heavy_atom_ang": 2.9, "binding_energy_eV": {"r²SCAN": 185.16, "HSE06": 185.03, "PBEsol": 184.89}, "shifts": [{"from": "free ZrCp(NMe2)3's Zr bonded to 3 N and 5 C", "eV": {"r²SCAN": -0.3, "HSE06": -0.37, "PBEsol": -0.3}, "initial-state_part_in_r²SCAN_eV": 1.26, "final-state_part_in_r²SCAN_eV": -1.56}], "in_r²SCAN": {"bader_charge_without_and_with_the_hole_e": [2.12, 1.89], "species'_gain_of_bader_electrons_with_the_hole": 0.45, "correction_for_the_hole's_images_already_included_eV": 2.87}}, {"line": "N 1s", "atom": "N2", "which_is": "N in C9H17N2Zr, bonded to 2 C and Zr", "atoms_like_it_with_itself": 2, "bond_lengths_ang": {"C": [1.45, 1.45], "Zr": [2.04]}, "height_over_the_clean_face's_outermost_heavy_atom_ang": 3.4, "binding_energy_eV": {"r²SCAN": 402.7, "HSE06": 402.68, "PBEsol": 402.86}, "shifts": [{"from": "free ZrCp(NMe2)3's N bonded to 2 C and Zr (the mean of 3 such atoms, at 402.79 eV in r²SCAN, which lie from 402.59 to 402.92)", "eV": {"r²SCAN": -0.1, "HSE06": -0.13, "PBEsol": -0.13}, "initial-state_part_in_r²SCAN_eV": 1.26, "final-state_part_in_r²SCAN_eV": -1.36}], "in_r²SCAN": {"bader_charge_without_and_with_the_hole_e": [-1.28, -1.21], "species'_gain_of_bader_electrons_with_the_hole": 0.21, "range_of_the_like_atoms'_initial-state_shifts_from_this_one_eV": [0.0, 0.26], "correction_for_the_hole's_images_already_included_eV": 2.97}}, {"line": "C 1s", "atom": "C3", "which_is": "C in C9H17N2Zr, bonded to 3 H and N", "atoms_like_it_with_itself": 4, "bond_lengths_ang": {"H": [1.1, 1.1, 1.1], "N": [1.45]}, "height_over_the_clean_face's_outermost_heavy_atom_ang": 3.5, "binding_energy_eV": {"r²SCAN": 290.51, "HSE06": 290.49, "PBEsol": 290.44}, "shifts": [{"from": "free ZrCp(NMe2)3's C bonded to 3 H and N", "eV": {"r²SCAN": -0.3, "HSE06": -0.31, "PBEsol": -0.36}, "initial-state_part_in_r²SCAN_eV": 0.99, "final-state_part_in_r²SCAN_eV": -1.29}], "in_r²SCAN": {"bader_charge_without_and_with_the_hole_e": [0.31, -0.75], "species'_gain_of_bader_electrons_with_the_hole": 0.15, "range_of_the_like_atoms'_initial-state_shifts_from_this_one_eV": [-0.09, 0.3], "correction_for_the_hole's_images_already_included_eV": 3.0}}, {"line": "C 1s", "atom": "C4", "which_is": "C in C9H17N2Zr, bonded to H, 2 C and Zr", "atoms_like_it_with_itself": 5, "bond_lengths_ang": {"H": [1.08], "C": [1.41, 1.42], "Zr": [2.52]}, "height_over_the_clean_face's_outermost_heavy_atom_ang": 3.8, "binding_energy_eV": {"r²SCAN": 289.65, "HSE06": 289.74, "PBEsol": 289.67}, "shifts": [{"from": "free ZrCp(NMe2)3's C bonded to H, 2 C and Zr", "eV": {"r²SCAN": -0.19, "HSE06": -0.2, "PBEsol": -0.23}, "initial-state_part_in_r²SCAN_eV": 1.05, "final-state_part_in_r²SCAN_eV": -1.24}], "in_r²SCAN": {"bader_charge_without_and_with_the_hole_e": [-0.24, -1.3], "species'_gain_of_bader_electrons_with_the_hole": 0.2, "range_of_the_like_atoms'_initial-state_shifts_from_this_one_eV": [-0.08, 0.05], "correction_for_the_hole's_images_already_included_eV": 3.04}}, {"line": "Ge 3d5/2", "atom": "Ge5", "which_is": "surface Ge bonded to 3 Ge, and to Zr of the species", "atoms_like_it_with_itself": 1, "bond_lengths_ang": {"Ge": [2.49, 2.49, 2.52], "species Zr": [2.86]}, "height_over_the_clean_face's_outermost_heavy_atom_ang": 0.3, "binding_energy_eV": {"r²SCAN": 33.25, "HSE06": 33.34, "PBEsol": 33.34}, "shifts": [{"from": "the substrate's own line", "eV": {"r²SCAN": -0.4, "HSE06": -0.37, "PBEsol": -0.37}, "initial-state_part_in_r²SCAN_eV": -0.41, "final-state_part_in_r²SCAN_eV": 0.01}], "in_r²SCAN": {"bader_charge_without_and_with_the_hole_e": [-0.28, -0.54], "correction_for_the_hole's_images_already_included_eV": 2.46}}], "agreement_of_the_functionals": {"shifts_whose_sign_they_agree_on": 4, "shifts_whose_sign_they_disagree_on": 0, "other_shifts_within_0.1_eV_of_zero_in_one_or_more": 1, "their_mean_span": "0.05 eV, or 18% of the shifts' mean size"}, "clean_face's_top_atoms'_binding_energies_in_r²SCAN_eV": ["Ge bonded to H and 3 Ge, 0.0 Å deep: 33.81", "Ge bonded to 4 Ge, 1.3 Å deep: 33.65"], "structure": {"about": "In Å, with z along the outward normal. The atoms with lines are numbered, and the rest of the species and the slab's nearest atoms follow.", "cell_ang": [[11.313, 0.0, 0.0], [0.0, 11.313, 0.0], [0.0, 0.0, 26.0]], "atoms": ["Zr1 0.00 0.00 0.00", "N2 -1.98 -0.21 0.45", "C3 -2.52 -1.55 0.57", "C4 1.20 -2.03 0.87", "Ge5 0.17 -1.02 -2.66", "C 0.59 -1.40 1.98", "C 1.24 -0.15 2.18", "C 2.27 -0.04 1.21", "C 2.24 -1.18 0.40", "H -0.23 -1.78 2.56", "H 0.99 0.57 2.94", "H 2.93 0.81 1.08", "H 2.89 -1.39 -0.43", "H 0.93 -2.99 0.45", "C -2.94 0.78 0.90", "H -3.86 0.74 0.31", "H -3.21 0.62 1.96", "H -2.52 1.79 0.81", "H -3.41 -1.67 -0.05", "H -2.80 -1.79 1.61", "H -1.79 -2.30 0.23", "C -0.48 2.43 -1.07", "N 0.31 1.99 0.06", "C 0.99 3.07 0.72", "H 0.14 2.87 -1.86", "H -1.25 3.15 -0.78", "H -1.02 1.58 -1.54", "H 1.68 3.58 0.04", "H 0.27 3.82 1.09", "H 1.56 2.69 1.57", "H 2.38 -3.35 -1.57", "H 2.66 2.11 -1.49", "H -3.44 -8.83 -1.48", "H -3.07 -3.58 -1.50", "H -0.51 -5.93 -1.49", "Ge -1.63 -1.96 -4.11", "Ge 1.11 0.74 -4.15", "Ge 1.91 -2.82 -2.95", "H 5.15 -0.36 -1.49", "Ge -1.86 -7.51 -4.17", "Ge -0.90 -5.61 -2.95", "Ge 2.99 1.76 -2.95", "Ge -3.76 -8.46 -2.94", "Ge 4.77 0.00 -2.94"]}, "run_times": ["the ground state of a slab in VASP, in PBEsol and then r²SCAN, with its answer to a field (108 atoms): 1,582 s on 16 vCPUs (Intel Xeon).", "the ground state of a slab in VASP, in PBEsol and then r²SCAN and then HSE06 (108 atoms): 3,012 s on 16 vCPUs (Intel Xeon).", "a core hole of a slab in VASP, in PBEsol and then r²SCAN, 5 runs (108 atoms): 689 to 956 s each on 16 vCPUs (AMD EPYC, Intel Xeon).", "a core hole of a slab in VASP, in PBEsol and then r²SCAN and then HSE06, 5 runs (108 atoms): 2,257 to 2,887 s each on 16 vCPUs (AMD EPYC, Intel Xeon)."]}